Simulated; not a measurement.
{"formula": "SrY4Se5", "space_group": "C2/m", "property": "Bader charges", "method": {"name": "r²SCAN+rVV10, with Bader's analysis of the density", "program": "our DFT code", "known_error": "In our tests on over 100 crystals, our DFT code's and VASP's mean charges of an element differed by 0.01 e in the median, and by about 0.3 e at most, in perchlorates, where our DFT code's match a calculation with all the electrons."}, "notes": ["Sites are numbered by element in the order of the structure's list, and are given only where an element's atoms differ by 0.05 e or more.", "A Bader charge is not an oxidation state: in a salt it's usually smaller, and in an alloy it also counts how the atoms share the space.", "Our own script averages the atoms' charges, and gives any maximum of the density on a bond between two like atoms of a non-metal or metalloid to those atoms.", "Electrons between the atoms, as in an electride, count as an atom's unless the density has a maximum there."], "values": {"mean_charges_e": {"Sr": 1.4, "Y": 1.7, "Se": -1.64}, "charges_of_unlike_sites_e": {"Se1": -1.8, "Se2": -1.63, "Se3": -1.57}, "mean_basin_volumes_Å3": {"Sr": 18.0, "Y": 16.4, "Se": 32.7}}, "structure": {"cell": {"a": 13.674, "b": 4.112, "c": 10.082, "beta": 119.39}, "sites": [["Sr", "2a", 0, 0, 0], ["Y", "4i", 0.1963, 0, 0.784], ["Y", "4i", 0.4053, 0, 0.5968], ["Se", "2c", 0, 0, 0.5], ["Se", "4i", 0.2005, 0, 0.3096], ["Se", "4i", 0.3898, 0, 0.1013]], "relaxed_in": "r²SCAN+rVV10", "starting_structure": "a calculated one from the Alexandria database"}, "ground_state": {"method": "r²SCAN+rVV10", "program": "our DFT code", "energy_above_hull_meV_per_atom": 18, "magnetic_order": "none"}, "run_times": {"this_property": ["Our DFT code, r²SCAN+rVV10 single point with Bader charges (10 atoms, 400 k-points): 26 s on 16 vCPUs (AMD EPYC)."]}}